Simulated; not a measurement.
{"property": "binding energies and charge levels of a defect pair", "host": "monoclinic HfO₂", "formula": "HfO2", "space_group": "P2_1/c", "defect": "Mg on a site of Hf next to Mg on a site of Hf", "symbol": "Mg_Hf–Mg_Hf", "method": "The defects' values and the gaps are calculated by DFT, and not measured. The main ones are the hybrid HSE06's, with PBE0's and r²SCAN's beside them where those were obtained. The program is the DFT code, a plane-wave PAW code, at 420 eV, with one mean-value k-point in each supercell. In every functional the cell is held at r²SCAN's lattice, and the host's sites and the distances between them are r²SCAN's. At each charge r²SCAN relaxed many starts in the small cell (sites, bonds made or broken, spins and random moves), and the best of those in the main cell. HSE06 then relaxed the best few at the charges that might be stable, with further starts where a carrier might settle on one atom. PBE0, whose gap is wider, relaxed HSE06's lowest states again. Charged cells have Kumagai and Oba's correction (Phys. Rev. B 89, 195205), by our own code, with the static permittivity. Band edges are the perfect crystal's in the same functional, a hybrid's from a coarse mesh plus r²SCAN's change to a fine one, and they aren't shifted to the measured gap. As a check of the size, r²SCAN's lowest structures were relaxed again in the large cell. There is no spin–orbit coupling, dispersion term or vibrational energy. Each run's spin is collinear and fixed. Open shells with no net spin were tried only on dangling bonds in a covalent crystal, or where some moments had turned over by themselves. Holes on separate anions were mostly tried only with parallel spins, so their net spin is undecided.", "known_error": "Against 60 measured levels of pairs, most of them in Si and none a deep one in an oxide, this method's HSE06 missed by 0.09 eV on average and by at most 0.42, so close levels or spins may be in the wrong order, and 14 of the 60 came out metastable or at or beyond a band's edge. Against 18 measured binding energies HSE06 missed by 0.21 eV on average and by at most 0.74, nearly always binding too strongly. Other functionals' values weren't checked against measurements. Levels in wide-gap oxides and nitrides are probably less sure, since they move with the share of exact exchange. The large cell moved about 95% of r²SCAN's levels and bindings by 0.09 eV or less, though it tends to move a layered host's further. Searching 61 defects again, with three times the random moves, found a lower state in HSE06 for 5 of them, by 0.2 to 0.5 eV, and at 7 of 183 stable charges.", "definitions": "The two parts are nearest neighbours of their kinds of site, and an interstitial lies beside its partner or on an atom beside it. A binding energy is the separate parts' energy less the pair's, so it's positive where they attract. At a fixed charge the parts share it in the cheapest way that their counted states allow, which may leave a hole (h⁺) or an electron (e⁻) to the crystal. At a given Fermi level each has its own stable charge, and electrons come and go at that level. A neutral defect is the lowest of its neutral state and its charged ones with their carriers given to the crystal, at the band's edge or self-trapped. Each charge has the lowest sites, shape and spin that were found for it, so a level may join states on unlike sites. Levels are thermodynamic. Stable charges, structures and unlabelled values are HSE06's. A level at or just beyond an edge is of a localised state, and may lie inside the real gap, above all where HSE06's is too narrow. Another functional's values are for the same charges, from its own valence band, and may lie outside its own gap. They're left out where no such state was obtained in it, or its lowest isn't counted. A state isn't counted if a carrier has over 30% of its weight spread on the far half of the atoms, so shallow, hydrogen-like levels are missing, and such a donor or acceptor shows as charged across the gap. Nor is one in which the host breaks down at an extreme charge, by joining its anions with more holes than the parts bring or by further atoms leaving their sites, though most that have a milder charge's shape do count, as do most pairs with v_O at +2. Such states weren't searched in full. A state's energy is its cell's less the perfect cell's, with its electrons exchanged at the valence band's top and no reservoir for its atoms. Its nearest atoms are in Å from its middle. An atom's moment is the spin in its share of the cell, which can be a neighbour's dangling bond's. A small v is a vacancy.", "notes_with_values_in_HSE06_unless_they_name_another_method": ["Some of these results are doubtful; see the notes after them."], "band_gap_eV": {"HSE06": 5.69, "PBE0": 6.45, "r2SCAN": 4.59}, "binding_energies": {"at_fixed_charge": [{"reaction": "Mg_Hf(0) + Mg_Hf(+1) → Mg_Hf–Mg_Hf(+1)", "binding_eV": {"HSE06": 0.69}}, {"reaction": "Mg_Hf(0) + Mg_Hf(0) → Mg_Hf–Mg_Hf(0)", "binding_eV": {"HSE06": 0.76, "PBE0": 0.75, "r2SCAN": 0.83, "r2SCAN_in_the_large_cell": 0.8}}, {"reaction": "Mg_Hf(-1) + Mg_Hf(0) → Mg_Hf–Mg_Hf(-1)", "binding_eV": {"HSE06": 1.17, "PBE0": 1.17, "r2SCAN": 1.08, "r2SCAN_in_the_large_cell": 1.05}}, {"reaction": "Mg_Hf(-2) + Mg_Hf(0) → Mg_Hf–Mg_Hf(-2)", "binding_eV": {"HSE06": 0.67, "PBE0": 0.67, "r2SCAN": 0.64, "r2SCAN_in_the_large_cell": 0.62}}, {"reaction": "Mg_Hf(-2) + Mg_Hf(-2) → Mg_Hf–Mg_Hf(-4)", "binding_eV": {"HSE06": -0.71, "PBE0": -0.71, "r2SCAN": -0.69, "r2SCAN_in_the_large_cell": -0.71}}], "by_fermi_level_in_HSE06": [{"fermi_level": "the host's own trapped hole's", "reaction": "Mg_Hf(+2) + Mg_Hf(+2) + 3 e⁻ → Mg_Hf–Mg_Hf(+1)", "doubt": "Undecided, since in HSE06 it would move by -1.7 eV with the rearranged states that aren't counted.", "binding_eV": {"HSE06": 0.08}}, {"fermi_level": "mid-gap", "reaction": "Mg_Hf(-2) + Mg_Hf(-2) → Mg_Hf–Mg_Hf(-4)", "binding_eV": {"HSE06": -0.71}}, {"fermi_level": "the conduction band's bottom", "reaction": "Mg_Hf(-2) + Mg_Hf(-2) → Mg_Hf–Mg_Hf(-4)", "binding_eV": {"HSE06": -0.71}}], "between_neutral_defects_in_HSE06": {"binding_eV": {"HSE06": 0.76}, "with_their_carriers_in_the_crystal": []}, "further_apart_in_r2SCAN": {"charge": -4, "about": "Some pairings beyond nearest neighbours, on the nearest pair's kinds of site, each relaxed once at its spin, with no search. A negative energy means that it's bound more strongly.", "pairings": [{"sites_apart_Å": 4.54, "energy_above_the_nearest_pair_eV": {"r2SCAN": -0.17}}]}}, "stable_charges_in_HSE06": [1, 0, -1, -2, -4], "charge_transition_levels": [{"transition": "(+1/0)", "above_valence_band_eV": {"HSE06": 0.53, "r2SCAN": -0.53}, "below_conduction_band_in_HSE06_eV": 5.16}, {"transition": "(0/-1)", "above_valence_band_eV": {"HSE06": 1.2, "PBE0": 1.57, "r2SCAN": 0.33, "r2SCAN_in_the_large_cell": 0.35}, "below_conduction_band_in_HSE06_eV": 4.49}, {"transition": "(-1/-2)", "above_valence_band_eV": {"HSE06": 1.54, "PBE0": 1.92, "r2SCAN": 0.81, "r2SCAN_in_the_large_cell": 0.79}, "below_conduction_band_in_HSE06_eV": 4.15}, {"transition": "(-2/-4)", "above_valence_band_eV": {"HSE06": 2.01, "PBE0": 2.39, "r2SCAN": 1.14, "r2SCAN_in_the_large_cell": 1.15}, "below_conduction_band_in_HSE06_eV": 3.68}], "levels_of_metastable_charges_between": [{"transition": "(-2/-3)", "above_valence_band_eV": {"HSE06": 2.15, "r2SCAN": 1.19}, "below_conduction_band_in_HSE06_eV": 3.53}, {"transition": "(-3/-4)", "above_valence_band_eV": {"HSE06": 1.86, "r2SCAN": 1.09}, "below_conduction_band_in_HSE06_eV": 3.83}], "parts_alone": {"Mg_Hf": {"stable_charges_in_HSE06": [2, 1, 0, -2], "charge_transition_levels": [{"transition": "(+2/+1)", "above_valence_band_eV": {"HSE06": 0.16, "PBE0": 0.54}, "below_conduction_band_in_HSE06_eV": 5.53}, {"transition": "(+1/0)", "above_valence_band_eV": {"HSE06": 0.61, "PBE0": 0.99}, "below_conduction_band_in_HSE06_eV": 5.08}, {"transition": "(0/-2)", "above_valence_band_eV": {"HSE06": 1.32, "PBE0": 1.7, "r2SCAN": 0.48, "r2SCAN_in_the_large_cell": 0.48}, "below_conduction_band_in_HSE06_eV": 4.37}], "levels_of_metastable_charges_between": [{"transition": "(0/-1)", "above_valence_band_eV": {"HSE06": 1.61, "PBE0": 1.99, "r2SCAN": 0.58, "r2SCAN_in_the_large_cell": 0.6}, "below_conduction_band_in_HSE06_eV": 4.08}, {"transition": "(-1/-2)", "above_valence_band_eV": {"HSE06": 1.03, "PBE0": 1.42, "r2SCAN": 0.37, "r2SCAN_in_the_large_cell": 0.36}, "below_conduction_band_in_HSE06_eV": 4.66}]}}, "states": [{"method": "HSE06", "charge": 1, "stable_for_fermi_levels_eV": [0.0, 0.53], "net_spin_μB": 1, "structure": "One O lies between the sites, with 2 O at 1.39 to 1.43 Å, 1 Mg at 1.99 Å and 1 Hf at 2.62 Å. One Mg lies 0.78 Å from a 7-fold site of Hf, with 5 O at 1.94 to 2.01 Å. One Mg lies 0.31 Å from a 7-fold site of Hf, with 6 O at 2.01 to 2.43 Å. A 3-fold site of O is empty, 1.57 Å from the O, 2.69 Å from the Mg and 2.33 Å from the Mg. Its largest moments, in μB, are 0.78 on O.", "energy_eV": {"HSE06": 27608.899}, "of_which_Kumagai_Oba_correction_eV": -0.309, "nearest_atoms": ["O -0.17 1.30 0.31", "Mg -2.04 0.79 -0.13", "Mg 1.76 -1.94 -0.44", "O -0.01 2.43 -0.50", "O -0.32 1.69 1.67", "O -2.06 -0.61 -1.47", "O -2.89 2.11 1.06", "O -2.44 -0.65 1.21", "O -2.44 2.01 -1.67", "O 2.35 -3.21 1.01", "O -0.09 -2.67 -0.74", "O 2.75 -3.26 -1.67", "O 3.12 -0.56 -1.50", "O 2.58 -0.61 1.13", "Hf 1.35 0.51 2.28", "O 0.65 -0.64 -2.17", "O 2.29 2.06 0.97", "O 0.02 -0.91 2.80", "O -4.63 -0.10 0.24", "Hf -3.55 -1.71 -0.45"]}, {"method": "HSE06", "charge": 0, "stable_for_fermi_levels_eV": [0.53, 1.2], "net_spin_μB": 0, "structure": "One O lies between the sites, with 2 O at 1.39 to 1.43 Å, 1 Mg at 1.99 Å and 1 Hf at 2.62 Å. One Mg lies 0.79 Å from a 7-fold site of Hf, with 5 O at 1.93 to 2.01 Å. One Mg lies on a 7-fold site of Hf, with 6 O at 2.02 to 2.34 Å. A 3-fold site of O is empty, 1.58 Å from the O, 2.69 Å from the Mg and 2.32 Å from the Mg.", "energy_eV": {"HSE06": 27609.431}, "of_which_Kumagai_Oba_correction_eV": 0, "nearest_atoms": ["O -0.16 1.29 0.34", "Mg -2.03 0.78 -0.09", "Mg 1.72 -1.92 -0.54", "O -0.01 2.43 -0.46", "O -0.31 1.67 1.71", "O -2.03 -0.61 -1.44", "O -2.88 2.11 1.09", "O -2.42 2.00 -1.64", "O -2.41 -0.66 1.25", "O -0.13 -2.71 -0.63", "O 2.79 -3.27 -1.64", "O 0.85 -0.89 -2.14", "O 2.35 -3.20 1.01", "O 3.30 -0.54 -1.44", "Hf 1.37 0.49 2.31", "O 2.61 -0.60 1.17", "O 2.31 2.06 1.02", "O 0.03 -0.93 2.83", "O -4.60 -0.11 0.27", "Hf -3.51 -1.73 -0.43"], "next_state_found": {"method": "HSE06", "higher_by_eV": {"HSE06": 0.33}, "net_spin_μB": 0, "structure": "One O lies between the sites, with 1 O at 1.42 Å, 2 Hf at 2.20 to 2.51 Å and 1 Mg at 2.44 Å. One O lies between the sites, with 2 O at 1.42 to 1.45 Å and 1 Mg at 2.12 Å. One Mg lies 0.34 Å from a 7-fold site of Hf, with 7 O at 2.03 to 2.29 Å. One Mg lies on a 7-fold site of Hf, with 6 O at 2.03 to 2.44 Å. A 3-fold site of O is empty, 2.05 Å from the O, 1.17 Å from the O and 2.30 Å from the Mg. A 3-fold site of O is empty, 1.02 Å from the O, 2.40 Å from the O and 3.95 Å from the Mg. The two empty sites are 2.79 Å apart."}}, {"method": "HSE06", "charge": -1, "stable_for_fermi_levels_eV": [1.2, 1.54], "net_spin_μB": 1, "structure": "One O lies between the sites, with 1 O at 1.31 Å and 1 Mg at 2.04 Å. One Mg lies 0.43 Å from a 7-fold site of Hf, with 7 O at 2.02 to 2.44 Å. One Mg lies on a 7-fold site of Hf, with 6 O at 2.02 to 2.31 Å. A 3-fold site of O is empty, 1.39 Å from the O, 2.36 Å from the Mg and 2.29 Å from the Mg. Its largest moments, in μB, are 0.57 on O and 0.34 on O.", "energy_eV": {"HSE06": 27610.629}, "of_which_Kumagai_Oba_correction_eV": 0.475, "nearest_atoms": ["O 0.09 1.04 -0.31", "Mg -1.87 0.88 0.24", "Mg 1.52 -1.82 -0.38", "O -0.06 2.32 -0.53", "O -3.13 2.12 1.20", "O -0.34 -2.60 -0.45", "O -2.62 -0.61 1.41", "O -2.21 -0.51 -1.24", "O 2.58 -3.20 -1.48", "O 0.68 -0.89 -2.07", "O 2.14 -3.12 1.17", "O -2.55 2.07 -1.47", "O -0.71 1.58 2.00", "Hf 1.01 0.65 2.44", "O 3.09 -0.47 -1.29", "O 2.33 -0.50 1.32", "O -0.16 -0.94 3.01", "O 2.09 2.17 1.18", "O 2.52 2.05 -1.45", "O 0.16 1.68 -3.15"], "next_state_found": {"method": "HSE06", "higher_by_eV": {"HSE06": 0.19}, "net_spin_μB": 1, "structure": "One O lies between the sites, with 1 O at 1.31 Å, 2 Mg at 2.30 to 2.32 Å and 1 Hf at 2.89 Å. One Mg lies on a 7-fold site of Hf, with 7 O at 2.09 to 2.32 Å. One Mg lies 0.32 Å from a 7-fold site of Hf, with 7 O at 1.98 to 2.44 Å. A 3-fold site of O is empty, 1.06 Å from the O, 2.19 Å from the Mg and 2.32 Å from the Mg. Its largest moments, in μB, are 0.51 on O and 0.37 on O."}}, {"method": "HSE06", "charge": -2, "stable_for_fermi_levels_eV": [1.54, 2.01], "net_spin_μB": 0, "structure": "One Mg lies on a 7-fold site of Hf, with 7 O at 2.02 to 2.32 Å. One Mg lies on a 7-fold site of Hf, with 6 O at 2.05 to 2.32 Å. Those two atoms are 3.62 Å apart. Of the host's other atoms, these have drawn together: O–O from 2.79 to 1.45 Å.", "energy_eV": {"HSE06": 27612.164}, "of_which_Kumagai_Oba_correction_eV": 1.142, "nearest_atoms": ["Mg -0.23 -1.20 1.34", "Mg 0.23 1.20 -1.34", "O -0.84 -2.55 -0.04", "O 0.92 0.47 1.62", "O 1.96 2.14 -0.77", "O 1.42 -0.38 -1.89", "O -0.42 2.64 -2.66", "O 1.58 -2.14 1.73", "O -1.23 0.06 -0.23", "O -1.28 -2.60 2.63", "O -0.92 0.06 -2.92", "O -1.72 0.11 2.49", "O 0.87 0.00 3.00", "O -0.84 2.76 0.01"], "next_state_found": {"method": "HSE06", "higher_by_eV": {"HSE06": 0.24}, "net_spin_μB": 0, "structure": "One O lies between the sites, with 1 O at 1.45 Å, 2 Mg at 2.00 to 2.04 Å and 1 Hf at 2.60 Å. One Mg lies 0.31 Å from a 7-fold site of Hf, with 6 O at 1.98 to 2.36 Å. One Mg lies on a 7-fold site of Hf, with 7 O at 2.00 to 2.50 Å. A 3-fold site of O is empty, 1.31 Å from the O, 2.31 Å from the Mg and 2.31 Å from the Mg."}}, {"method": "HSE06", "charge": -3, "stable_for_fermi_levels_eV": null, "net_spin_μB": 1, "structure": "One Mg lies on a 7-fold site of Hf, with 7 O at 2.00 to 2.57 Å. One Mg lies on a 7-fold site of Hf, with 7 O at 2.06 to 2.42 Å. Those two atoms are 4.01 Å apart. Its largest moments, in μB, are 0.91 on O.", "energy_eV": {"HSE06": 27614.317}, "of_which_Kumagai_Oba_correction_eV": 1.974}, {"method": "HSE06", "charge": -4, "stable_for_fermi_levels_eV": [2.01, 5.69], "net_spin_μB": 0, "structure": "One Mg lies on a 7-fold site of Hf, with 7 O at 2.01 to 2.53 Å. One Mg lies on a 7-fold site of Hf, with 7 O at 2.01 to 2.53 Å. Those two atoms are 3.87 Å apart.", "energy_eV": {"HSE06": 27616.178}, "of_which_Kumagai_Oba_correction_eV": 3.005, "nearest_atoms": ["Mg -0.21 1.43 1.28", "Mg 0.21 -1.43 -1.28", "O 1.49 0.40 1.56", "O 1.94 -0.43 -1.08", "O 0.87 3.02 0.50", "O 1.30 -3.05 -2.11", "O -1.00 0.10 -0.17", "O 0.92 -2.20 0.57", "O 0.48 2.16 3.20", "O -0.51 -0.04 -2.83", "O -1.46 -2.65 -0.36", "O -1.89 2.63 2.25", "O -1.40 -0.11 2.47", "O -1.08 -2.64 -3.10", "O -1.52 2.66 -0.50"], "next_state_found": {"method": "HSE06", "higher_by_eV": {"HSE06": 0.17}, "net_spin_μB": 0, "structure": "One Mg lies on a 7-fold site of Hf, with 6 O at 1.98 to 2.29 Å. One Mg lies on a 7-fold site of Hf, with 7 O at 1.98 to 2.57 Å. Those two atoms are 3.71 Å apart."}}], "search": {"charges_tried": [-6, -5, -4, -3, -2, -1, 0, 1], "r2SCAN_relaxations_in_the_small_cell": 382, "r2SCAN_relaxations_in_the_main_cell": 41, "HSE06_relaxations": 49}, "host_crystal": {"lattice": "relaxed in r²SCAN", "primitive_cell_Å": ["5.1140 0.0000 -0.0063", "0.0000 5.1815 0.0000", "-0.8642 0.0000 5.2243"], "atoms_Å": ["Hf 0.8923 0.2168 1.5230", "Hf 3.3574 4.9648 3.6950", "Hf 3.7896 2.8075 1.0828", "Hf 0.4602 2.3740 4.1351", "O -0.1845 3.8465 2.7241", "O 4.4343 1.3350 2.4938", "O 4.0022 1.2557 5.1060", "O 0.2476 3.9258 0.1120", "O 1.6318 0.8613 3.4243", "O 2.6180 4.3202 1.7937", "O 2.1859 3.4521 4.4058", "O 2.0639 1.7294 0.8121"], "static_permittivity_in_r2SCAN_xx_yy_zz": [19.8, 18.3, 15.0], "supercells": {"small": {"atoms": 96, "nearest_image_Å": 10.6}, "main": {"atoms": 144, "nearest_image_Å": 12.4, "matrix": [[-1, 2, -1], [1, 2, 1], [2, -1, -1]], "k_point": [0.23, -0.23, -0.208]}, "large": {"atoms": 288, "nearest_image_Å": 15.9}}}, "notes_on_the_results": {"notes_with_values_in_HSE06_unless_they_name_another_method": ["Mg_Hf–Mg_Hf(+1) has more of the host's atoms off their sites than at -4, so its further carriers may be held by the rearranged host as much as by the defect.", "Mg_Hf–Mg_Hf(+1) wasn't searched in full, and its shape wasn't carried to further charges.", "Mg_Hf–Mg_Hf(0) has more of the host's atoms off their sites than at -4, so its further carriers may be held by the rearranged host as much as by the defect.", "Mg_Hf–Mg_Hf(-1) has more of the host's atoms off their sites than at -4, so its further carriers may be held by the rearranged host as much as by the defect.", "Mg_Hf–Mg_Hf(-4) has a charge correction of 3.0 eV, so its energy is less sure.", "The search of Mg_Hf–Mg_Hf(+1) was cut short, or few of its relaxations ended as this defect, so a lower state may be missing.", "Mg_Hf(+2) has more bonds between the host's anions than at -2, so its further holes may be held by the rearranged host as much as by the defect.", "Mg_Hf(+1) has more bonds between the host's anions than at -2, so its further holes may be held by the rearranged host as much as by the defect.", "Mg_Hf(+1) has a state in which atoms of the host have joined or left their sites to take the further holes, which isn't counted. It would lie under the less positive charges for a Fermi level below 0.79 eV. The state that is given lies 0.19 eV above it.", "Mg_Hf(+2) has a state in which atoms of the host have joined or left their sites to take the further holes, which isn't counted. It would lie under the less positive charges for a Fermi level below 0.81 eV. The state that is given lies 0.86 eV above it.", "In HSE06 the host traps a hole by itself, 0.10 eV from the band's edge, so a further one that a defect holds no more than 0.05 eV deeper isn't counted."]}, "run_times": ["search of many r²SCAN relaxations, four at a time, in the small cell, 10 runs (96 atoms): 1,342 to 3,977 s each on 16 vCPUs (AMD EPYC, Intel Xeon).", "r²SCAN relaxation, in the main cell, 43 runs: 79 to 703 s each on 8 vCPUs (AMD EPYC, Intel Xeon).", "HSE06 band edges, in the primitive cell (12 atoms): 17 s on 32 vCPUs (AMD EPYC).", "r²SCAN band edges, in the primitive cell, 2 runs (12 atoms): 8 to 42 s each on 32 vCPUs (AMD EPYC).", "HSE06 relaxation, in the main cell, 50 runs: 7 to 54 s each on one H100.", "r²SCAN relaxation, in the large cell: 94 s on 32 vCPUs (AMD EPYC).", "r²SCAN relaxation, in the large cell, 4 runs: 7 to 13 s each on one H100.", "PBE0 relaxation, in the main cell, 5 runs: 6 to 11 s each on one H100.", "PBE0 band edges, in the primitive cell (12 atoms): 15 s on 32 vCPUs (AMD EPYC)."]}